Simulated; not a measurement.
{"title": "A matched pair for the selective deposition of Ru: RuCp₂, with AcOH as the inhibitor, on Ru(0001) and on SiOCH", "precursor": "RuCp₂ [bis(cyclopentadienyl)ruthenium]", "inhibitor": "AcOH [acetic acid]", "co-reactant": "H₂ [hydrogen]", "series": ["Selective deposition: each precursor, after AcOH [acetic acid], on two surfaces. The first is bare Ru(0001), and the second is methylated amorphous SiO₂ (a model of SiOCH), with 2.8 Si–CH₃ and 1.4 OH per nm²", "Selective deposition: RuCp₂ [bis(cyclopentadienyl)ruthenium], after each inhibitor, on two surfaces. The first is bare Ru(0001), and the second is methylated amorphous SiO₂ (a model of SiOCH), with 2.8 Si–CH₃ and 1.4 OH per nm²"], "method": "Plane-wave PAW DFT, on periodic slabs. Learned potentials quenched any glass and proposed the poses and paths, and r²SCAN+rVV10 refined the lowest, so it gives the structures, bond lengths and charges. The other functionals' energies are single points on those structures, with hybrids only where the slab has a gap. A lower pose or path may exist, and only a few sorts of first reaction were searched. On a layer those were up to three sorts at what is left of the surface, and one attack on the inhibitor.", "known_errors": "Such calculations failed our test of whether they predict a measured selectivity. A kinetic rule, which we fixed beforehand, turned their energies into a call of growth on one surface, on the other, or with no selectivity. It was right for 22 of 50 published cases (44%), where always saying “no selectivity” is right for 25. Of the 25 selective cases it got 6 and had 3 backwards, and it called 9 of the other 25 selective. Where all the functionals agreed it was right for 19 of 38. On 24 further cases it got 11, as does that same guess. This tests the slabs, the energies and that rule together, and says nothing of any one energy's accuracy. The simpler comparisons of rates that are given here weren't tested themselves, and neither they nor the methods' agreement should be read as a forecast of whether or where a film grows. Each surface is one small, ideal patch, which is taken to stay as it is. A rate is that of the most reactive site that was found, however scarce, so a face with few such sites can seem as reactive as one with many. Steps, grain boundaries, dirt, later reactions, the precursor's decomposition in the gas and the growth of nuclei are left out, so a ratio of first steps' rates isn't a film's selectivity. This method's transition states missed our check against measurements: r²SCAN+rVV10 put 18 of 19, mostly of small molecules on silicon and metals, lower against the gas than experiments do, and was off by 0.38 eV on average (76% of their mean size, or 3.7 decades in a rate at 250 °C), and rev-vdW-DF2 by 0.30 eV (59%). A second check judged r²SCAN+rVV10's mean errors by pass marks that we fixed beforehand. Its measurements are mostly of small molecules, and its desorptions mostly of weakly bound ones, near 200 K. The 55 free-energy barriers to desorption from metals were 22% off, mostly too high, which passes, but is no better than guessing one value for all (rev-vdW-DF2 was 30% off, mostly too low, and misses). Without Au and Ag r²SCAN+rVV10's error is 32%, which would miss. The 31 on bare oxides and graphite were 18% off, which passes (rev-vdW-DF2 was 29% off, and misses). The 20 prefactors of desorption were 1.5 decades off, mostly too high, which only just passes, but is no better than guessing one value for all. The 16 free-energy barriers to a first reaction on metals were 26% off, mostly too low, which misses (rev-vdW-DF2 was 26% off, mostly too low, and misses). The 14 free-energy barriers to a layer's decomposition on metals were 51% off, mostly too high, which misses, and is no better than guessing one value for all (rev-vdW-DF2 was 50% off, and misses). The worst was four times too high, in a perfect layer that left its fragments no free site, and 3 more layers gave no value. The 10 chances that a precursor reacts at a collision were 4.2 decades off, too high in 8, which misses, and is no better than guessing one value for all (rev-vdW-DF2 was 4.0 decades off, too high in 8, and misses). About half of those references are our estimates from the dose that saturates a face, whereas the calculation is for its best site. The 12 chances that H₂ or CH₄ reacts at a collision with a metal were 1.6 decades off, too high in 12, which passes (rev-vdW-DF2 was 1.0 decades off, too high in 10, and passes). The 43 full layers' densities were 27% off, which misses. On metals the outcome was right for 42 of 43 molecules that react on heating, and 18 of 27 that leave whole, which misses. Another 5 of its slowest cases hadn't ended. No rate was checked for a precursor of Mo, Ru or Hf, on a native oxide, or for any precursor on a layer. The SiOCH slab may not be in its lowest form. ", "definitions": "Energies are electronic ones, in eV, with no zero-point term. A binding energy, a top and a reaction energy count from the surface and the molecule apart, and are negative where they lie lower. A reaction's top is its highest saddle, or what stands in for one, and its products may lie higher still. Its barrier is that top above the whole molecule's bound state, as it's given. No barrier was searched between that state and the gas or a path's start, so the desorption barrier is taken as the binding's size. A reaction's values are those of the site where its path was followed, and its product may lie lower at another. A table of the fastest reaction's rates takes each method's own fastest at each temperature. But on a layer each reaction's way in from the gas was followed too, and gives the top where it's the harder step. A layer's loss counts from the intact layer, with any co-reactant apart. It's that of one of the better-held molecules, so a weaker one may go sooner, and the last ones later. A method that has no value for it is given r²SCAN+rVV10's in the fates. Those and the uptakes are a freshly dosed layer's, before any co-reactant. A star marks what is bound to the surface, and ·H a molecule or ligand that has taken up a hydrogen.", "rates": {"about": "Rates are by transition-state theory, from each named method's energies on r²SCAN+rVV10's structures, with a value for each temperature. The spread is the range of the methods' logarithms. rev-vdW-DF2 and optB88-vdW are close kin, so their agreement shows little. Gases are ideal, with their translation, rigid rotation, symmetry number and spin. Calculated vibrations are r²SCAN+rVV10's harmonic ones, of the whole molecule and of the surface's light atoms that it engages. A small imaginary one counts as real, and any under 50 cm⁻¹ is raised to that. Estimated vibrations come from a rule of ours, which turns a gas's rigid motions into soft vibrations and is fitted to calculated ones, so their prefactors are only typical ones. On 919 calculated states, most of them outside that fit, it misses the free energy's thermal part by 12% on average (about 13-fold in a rate at 280 °C), and by far more with bulky ligands, so it's shifted to match a like calculated state where there is one. For a bulky precursor that is bonded or reacting on an insulator's layer, that shift instead comes from fits of ours to how tightly its structure is held, made on about 4,000 calculated states. With each face left out in turn, they miss those states' thermal part by 5% on average (about threefold in a rate at 250 °C). They're less sure in the most crowded states, and at a top that is no saddle. On a conductor's layer the same fits are used, and are less sure, since they were made on insulators. They're corrected there by half of their mean miss on the clean face, for that precursor or else for others. Every site is taken to cover 0.2 nm², to match the calculated one, to ignore its neighbours and to trap each molecule that strikes it while it's empty. Desorption follows from that by detailed balance. “At once” marks a constant over kT/h, about 10¹³ s⁻¹, where this theory fails and no spread is given. A reaction's rate is how fast an unreacted site is converted for good, if that were its only reaction. A product can fall back until its by-product leaves, or until a further step uses it up, which is assumed to take a second. Only the time that a site spends unreacted is counted, so a rate can exceed that step's. A layer's group that leaves as a molecule counts as lost only once it's in the gas. An H atom that splits off an arriving molecule on a metal is assumed not to return. The rate includes the wait for a molecule, so it can't exceed the collisions, and methods that all reach that limit may still differ on the barrier. Tunnelling, other conformers and a weakly bound molecule's free gliding are left out, so the spread isn't the whole error. These are single steps on an ideal face, and not rates of growth.", "celsius": [150, 250, 350], "pressures_Pa": {"precursor": 10, "inhibitor": 100, "co-reactant": 100}}, "surfaces": {"Ru(0001)": {"is": "bare Ru(0001)", "work_function_eV": {"r²SCAN+rVV10": 5.15}}, "SiOCH": {"is": "methylated amorphous SiO₂ (a model of SiOCH), with 2.8 Si–CH₃ and 1.4 OH per nm²", "note": "This is one patch of 1.5 nm² of one glass, whose sites differ from each other and from other patches'. It has strained small rings, and hollows about 5 Å deep. Its methyls are all on top, where a real low-k film also has them inside, and often pores.", "slab's_band_edges_from_the_vacuum_eV": {"r²SCAN+rVV10": {"highest_filled": -7.73, "lowest_empty": -1.43}, "HSE06-D3(BJ)": {"highest_filled": -8.57, "lowest_empty": -1.24}}}}, "precursor_on_the_clean_surfaces": {"Ru(0001)": {"cell": "1.01 nm², 64 atoms before the gas, 3×3 k-points and 510 eV", "doubts": ["Some of these results are doubtful; see the notes after them."], "whole_molecule": {"shortest_distances_Å": {"its Ru to the face's Ru": 2.47, "its C to the face's Ru": 2.13}, "its_most_stretched_bond": "Ru–C, by 111%", "bader_charge_of_the_bound_molecule_e": -0.47, "binding_energy_eV": {"r²SCAN+rVV10": -2.71, "rev-vdW-DF2": -2.33, "optB88-vdW": -2.21, "spread": "0.50 eV (18%)"}, "vibrations": "calculated"}, "fastest_reaction_by_r²SCAN+rVV10_at_250_C": {"equation": "RuCp₂ → C₁₀H₉Ru* + H*, by C–H scission", "doubts": ["Some of these results are doubtful; see the notes after them."], "sort": "scission of one of its C–H bonds", "lengths_at_its_top_Å": {"C–H, parting": 1.55}, "bader_charge_of_the_gas's_atoms_at_its_end_e": -0.76, "vibrations": "calculated", "log10_prefactor_per_second_at_250_C": 12.5, "notes_on_the_results": {"doubts": ["By r²SCAN+rVV10 at 250 °C its H could return within a second, so its rate holds only if that H is carried off."]}}, "notes_on_the_results": {"doubts": ["The bound molecule comes within 2.9 Å of its periodic image, so its energy includes that contact.", "The bound molecule has a bond far longer than in the gas (Ru–C, by 111%), so it's only loosely called whole. Its binding, and the barriers that count from it, are those of a molecule that has already opened or partly come apart."]}}}, "inhibitor_on_the_clean_surfaces": {"Ru(0001)": {"cell": "1.01 nm², 64 atoms before the gas, 3×3 k-points and 540 eV", "whole_molecule": {"shortest_distances_Å": {"its O to the face's Ru": 2.15}, "its_most_stretched_bond": "O–H, by 4%", "bader_charge_of_the_bound_molecule_e": -0.04, "binding_energy_eV": {"r²SCAN+rVV10": -1.11, "rev-vdW-DF2": -0.92, "optB88-vdW": -0.95, "spread": "0.19 eV (17%)"}, "vibrations": "calculated", "desorption": {"log10_prefactor_per_second_at_250_C": 16.7, "log10_rate_constant_per_second": {"r²SCAN+rVV10": [4.2, 6.6, 8.2], "rev-vdW-DF2": [6.4, 8.4, 9.7], "optB88-vdW": [6.1, 8.1, 9.5], "spread": [2.2, 1.8, 1.5]}}}, "fastest_reaction_by_r²SCAN+rVV10_at_250_C": {"equation": "AcOH → OAc* + H*, by O–H scission", "doubts": ["Some of these results are doubtful; see the notes after them."], "sort": "scission of its O–H bond", "lengths_at_its_top_Å": {"O–H, parting": 1.25}, "bader_charge_of_the_gas's_atoms_at_its_end_e": -0.89, "vibrations": "calculated and estimated", "log10_prefactor_per_second_at_250_C": 12.8, "notes_on_the_results": {"doubts": ["Its reaction energy is that of a lower form of the product, to which no way was calculated."]}}, "other_reactions": [{"equation": "AcOH → C₂H₃O₂* + H*, by C–H scission", "doubts": ["Some of these results are doubtful; see the notes after them."], "notes_on_the_results": {"doubts": ["Its reaction energy is that of a lower form of the product, to which no way was calculated."]}}]}, "SiOCH": {"doubts": ["Some of these results are doubtful; see the notes after them."], "whole_molecule": {"shortest_distances_Å": {"its O to the face's H": 1.76, "its H to the face's O": 1.98}, "bader_charge_of_the_bound_molecule_e": 0.01, "binding_energy_eV": {"r²SCAN+rVV10": -0.85, "rev-vdW-DF2": -0.79, "optB88-vdW": -0.95, "HSE06-D3(BJ)": -0.86, "ωB97M-V": -0.85, "spread": "0.16 eV (19%)"}, "vibrations": "calculated", "desorption": {"log10_prefactor_per_second_at_250_C": 17.1, "log10_rate_constant_per_second": {"r²SCAN+rVV10": [8.2, 9.9, 11.1], "rev-vdW-DF2": [8.9, 10.5, 11.5], "optB88-vdW": [7.0, 8.9, 10.2], "HSE06-D3(BJ)": [8.1, 9.9, 11.0], "ωB97M-V": [8.2, 9.9, 11.1], "spread": [1.9, 1.6, 1.3]}}}, "fastest_reaction_by_r²SCAN+rVV10_at_250_C": {"equation": "OH* + AcOH → OAc* + H₂O", "sort": "condensation of its O–H with the face's O–H group", "lengths_at_its_top_Å": {"O–H, parting": 1.18, "Si–O, parting": 1.8, "H–O, forming": 1.21, "Si–O, forming": 1.83}, "reaction_energy_with_the_by_product_in_the_gas_eV": {"r²SCAN+rVV10": 0.08, "rev-vdW-DF2": 0.09, "optB88-vdW": 0.02, "HSE06-D3(BJ)": 0.06, "ωB97M-V": 0.04, "spread": "0.07 eV"}, "desorption_barrier_of_the_by_product_eV": {"r²SCAN+rVV10": 0.4, "rev-vdW-DF2": 0.36, "optB88-vdW": 0.4, "HSE06-D3(BJ)": 0.39, "ωB97M-V": 0.37, "spread": "0.04 eV (10%)"}, "vibrations": "calculated", "log10_prefactor_per_second_at_250_C": 11.6}, "other_reactions": [{"equation": "AcOH → OAc* + H*, by O–H scission, opening one of the face's Si–O bonds", "notes_on_the_results": {"doubts": ["At 250 °C its product mostly falls back."]}}], "notes_on_the_results": {"doubts": ["The search for poses also met a reacted state (AcOH → C₂H₄O₂(CH₃)*, with what it took from the face in brackets) at about -1.0 eV in r²SCAN+rVV10, below the bound molecule and every product on the surface that is given. No path to it is given, so the molecule may be held more firmly than these values and rates suggest."]}}}, "inhibitor_layers": {"Ru(0001)": {"form": "a layer of C₂H₃O₂ from AcOH, held by O–Ru bonds (AcOH → C₂H₃O₂* + ½ H₂)", "molecules_in_the_cell": 12, "molecules_per_nm2": 7.6, "height_Å": 4.6, "bonds_to_the_face": {"O–Ru": {"for_each_molecule": 2.0, "mean_Å": 2.08}}, "share_of_the_face_hidden_from_above": 0.99, "widest_opening_from_above_Å": 0.4, "widest_opening_with_one_missing_Å": 2.1, "energy_of_adding_the_first_eV": {"r²SCAN+rVV10": -1.55, "rev-vdW-DF2": -1.35, "optB88-vdW": -1.44, "spread": "0.20 eV (13%)"}, "loss_by_heat": {"equation": "C₂H₃O₂* → C₂H₃O* + O*", "doubts": ["An acid's layer on a metal may also decompose by C–H scission, which wasn't searched, and so may go far sooner than this.", "Some of these results are doubtful; see the notes after them."], "reaction_energy_eV": {"r²SCAN+rVV10": 2.07, "rev-vdW-DF2": 2.01, "optB88-vdW": 2.04, "spread": "0.06 eV (3%)"}, "vibrations": "calculated and estimated", "log10_rate_of_crossing_its_top_per_molecule_per_second": {"r²SCAN+rVV10": [-19.1, -12.9, -8.7], "rev-vdW-DF2": [-18.3, -12.3, -8.2], "optB88-vdW": [-19.3, -13.0, -8.8], "spread": [1.0, 0.7, 0.6]}, "notes_on_the_results": {"doubts": ["By r²SCAN+rVV10 at 250 °C its product mostly falls back, so its rate of crossing is an upper limit on its decomposing by this path.", "In C₂H₃O₂* → C₂H₃O* + O* nothing was followed to the gas. Its products lie where the path ended, which may be far above their lowest places. So the molecule may decompose nearly as fast as it crosses that top."]}}, "loss_by_H₂": {"equation": "C₂H₃O₂* + H₂ → AcOH + H*", "doubts": ["Some of these results are doubtful; see the notes after them."], "reaction_energy_with_the_by_product_in_the_gas_eV": {"r²SCAN+rVV10": 1.78, "rev-vdW-DF2": 1.55, "optB88-vdW": 1.76, "spread": "0.23 eV (13%)"}, "vibrations": "calculated", "notes_on_the_results": {"doubts": ["This is of H₂'s binding. The face has rearranged under the bound molecule, in that 1 of its Ru–O bonds parted. The binding includes that, and no barrier to it was searched for."]}}}, "SiOCH": {"form": "a layer of C₂H₃O₂ from AcOH, held by O–Si bonds, in place of some of the face's OH (AcOH + OH* → C₂H₃O₂* + H₂O)", "doubts": ["Some of these results are doubtful; see the notes after them."], "molecules_in_the_cell": 1, "molecules_per_nm2": 0.7, "height_Å": 2.2, "bonds_to_the_face": {"O–Si": {"for_each_molecule": 1.0, "mean_Å": 1.66}}, "share_of_the_face_hidden_from_above": 0.12, "widest_opening_from_above_Å": 12.2, "face's_protons_left_in_the_cell": {"O–H": 1}, "energy_of_adding_the_first_eV": {"r²SCAN+rVV10": 0.01, "rev-vdW-DF2": 0.06, "optB88-vdW": -0.03, "HSE06-D3(BJ)": 0.01, "ωB97M-V": -0.04, "spread": "0.10 eV"}, "loss_by_H₂": {"equation": "C₂H₃O₂* + H₂ → AcOH + H*", "reaction_energy_with_the_by_product_in_the_gas_eV": {"r²SCAN+rVV10": 1.08, "rev-vdW-DF2": 0.92, "optB88-vdW": 1.07, "HSE06-D3(BJ)": 0.93, "ωB97M-V": 1.06, "spread": "0.16 eV (15%)"}, "vibrations": "calculated"}, "notes_on_the_results": {"doubts": ["Molecules in another form might fill that."]}}}, "precursor_on_a_full_layer": {"Ru(0001)": {"cell": "1.57 nm², with 184 atoms in the slab and its layer, 2×2 k-points and a cutoff of 540 eV", "whole_molecule": {"shortest_distances_Å": {"its C to an inhibitor's H": 2.82}, "height_of_its_Ru_above_the_undisturbed_layer's_highest_heavy_atom_Å": 4.8, "bader_charge_of_the_bound_molecule_e": 0.01, "binding_energy_eV": {"r²SCAN+rVV10": -0.38, "rev-vdW-DF2": -0.32, "optB88-vdW": -0.47, "spread": "0.15 eV (39%)"}, "vibrations": "estimated", "desorption": {"log10_rate_constant_per_second": {"r²SCAN+rVV10": ["at once", "at once", "at once"], "rev-vdW-DF2": ["at once", "at once", "at once"], "optB88-vdW": [12.1, 12.9, "at once"]}}}}, "SiOCH": {"whole_molecule": {"shortest_distances_Å": {"its H to the face's O": 2.51}, "height_of_its_Ru_above_the_undisturbed_layer's_highest_heavy_atom_Å": 1.0, "bader_charge_of_the_bound_molecule_e": 0.01, "binding_energy_eV": {"r²SCAN+rVV10": -0.57, "rev-vdW-DF2": -0.51, "optB88-vdW": -0.73, "HSE06-D3(BJ)": -0.65, "ωB97M-V": -0.63, "spread": "0.22 eV (39%)"}, "vibrations": "estimated", "desorption": {"log10_prefactor_per_second_at_250_C": 16.3, "log10_rate_constant_per_second": {"r²SCAN+rVV10": [10.8, 11.9, 12.6], "rev-vdW-DF2": [11.6, 12.5, 13.1], "optB88-vdW": [8.9, 10.4, 11.3], "HSE06-D3(BJ)": [9.8, 11.1, 11.9], "ωB97M-V": [10.1, 11.3, 12.1], "spread": [2.7, 2.1, 1.8]}}}, "fastest_reaction_by_r²SCAN+rVV10_at_250_C": {"equation": "O–H* + RuCp₂ → O–Ru(C₅H₅)* + CpH", "sort": "exchange of its C₅H₅ with the face's O–H", "lengths_at_its_top_Å": {"O–H, parting": 1.27, "H–C, forming": 1.34, "Ru–O, forming": 2.12}, "reaction_energy_with_the_by_product_in_the_gas_eV": {"r²SCAN+rVV10": 2.62, "rev-vdW-DF2": 2.58, "optB88-vdW": 2.24, "HSE06-D3(BJ)": 2.6, "ωB97M-V": 2.61, "spread": "0.38 eV (15%)"}, "desorption_barrier_of_the_by_product_eV": {"r²SCAN+rVV10": 1.51, "rev-vdW-DF2": 1.46, "optB88-vdW": 1.46, "HSE06-D3(BJ)": 1.3, "ωB97M-V": 1.28, "spread": "0.23 eV (15%)"}, "vibrations": "estimated", "log10_prefactor_per_second_at_250_C": 12.2}}}, "precursor_on_a_layer_with_one_molecule_missing": {"Ru(0001)": {"cell": "1.57 nm², with 177 atoms in the slab and its layer, 2×2 k-points and a cutoff of 540 eV", "not_searched": ["The products of an attack at the O that anchors the inhibitor, with a ligand going to the face's Ru didn't keep their bonds as DFT relaxed them."], "whole_molecule": {"shortest_distances_Å": {"its C to an inhibitor's H": 2.56}, "height_of_its_Ru_above_the_undisturbed_layer's_highest_heavy_atom_Å": 3.2, "bader_charge_of_the_bound_molecule_e": 0.02, "binding_energy_eV": {"r²SCAN+rVV10": -0.51, "rev-vdW-DF2": -0.4, "optB88-vdW": -0.6, "spread": "0.20 eV (39%)"}, "vibrations": "estimated", "desorption": {"log10_prefactor_per_second_at_250_C": 16.3, "log10_rate_constant_per_second": {"r²SCAN+rVV10": [11.6, 12.5, 13.1], "rev-vdW-DF2": [12.9, "at once", "at once"], "optB88-vdW": [10.5, 11.6, 12.3], "spread": [2.4, null, null]}}}, "fastest_reaction_by_r²SCAN+rVV10_at_250_C": {"equation": "RuCp₂ → C₁₀H₉Ru* + H*, by C–H scission", "doubts": ["Some of these results are doubtful; see the notes after them."], "sort": "scission of one of its C–H bonds", "lengths_at_its_top_Å": {"C–H, parting": 1.7}, "reaction_energy_eV": {"r²SCAN+rVV10": 2.03, "rev-vdW-DF2": 2.42, "optB88-vdW": 2.33, "spread": "0.39 eV (19%)"}, "vibrations": "estimated", "log10_prefactor_per_second_at_250_C": 10.9, "notes_on_the_results": {"doubts": ["By r²SCAN+rVV10 at 250 °C its H could return within a second, so its rate holds only if that H is carried off."]}}}, "SiOCH": "The cell holds one molecule, so this is the clean surface."}, "comparison": {"about": "These are calculated steps on ideal slabs, and no forecast of whether or where a film grows, even where the methods agree. A rule that we built on such steps called 22 of 50 published cases of selective deposition rightly (44%), where always saying “no selectivity” gets 25. What follows comes from the same states as the rates above. The precursor's uptake is how often an empty site gains it for at least a second. Where the bound molecule stays that long, every collision is assumed to count, less any that a calculated saddle before that state turns back. Otherwise it's the collisions times the chance of its likeliest reaction that leaves its central atom there. It has a range where a product can fall back or carry that atom off, or where the whole molecule, if it ignored its neighbours, would fill most sites but leaves within a second, as the further step that uses that state up takes a second or no time. Where r²SCAN+rVV10 has a by-product leave within that second, its calculated exit is the further step, and gives no range. By our own criterion the inhibitor stays where a lone molecule takes the layer's form within 100 s at 100 Pa, and then can't return to the gas within a second. A form that loses an H to a metal, or an acidic one to a bare metallic nitride's N or a metal's adsorbed O (whose hop to the metal is assumed), stays instead unless it's over 0.2 eV uphill in free energy, with that H adsorbed or gone as H₂ at 0.1 Pa, and always where we lack the H's energy. The layer is then taken to be complete, unless heat removes one of its molecules, or takes one over the top of a scission on a metal (other than a β hydrogen's), within a second, which may only thin it, and the precursor then has no rate. Nor has it where a form that wouldn't last crosses such a top, or loses one of two fragments other than H, sooner than it returns to the gas. Otherwise, where no form stays the surface is taken to be clean, though a few molecules may still break there, and where only another form does, whose layer wasn't calculated, the precursor has no rate. A layer is full by our own cut-off on what a further molecule gains, and a missing molecule's site is as it was before the inhibitor came. Further bonds, cross-links and reactions of a molecule's leftover ligands are left out, and only a few sorts of loss were searched. A form that has given off a by-product is assumed not to return, though on a hydroxylated oxide it might, by taking a neighbouring OH's proton.", "the_inhibitor's_fate": {"Ru(0001)": {"note": "These leave out a possible way of decomposing, which wasn't searched.", "r²SCAN+rVV10": ["stays", "stays", "stays"], "rev-vdW-DF2": ["stays", "stays", "stays"], "optB88-vdW": ["stays", "stays", "stays"]}, "SiOCH": {"note": "These leave out its decomposition, which has no calculated rate.", "r²SCAN+rVV10": ["stays", "stays", "stays"], "rev-vdW-DF2": ["stays", "stays", "stays"], "optB88-vdW": ["stays", "stays", "stays"], "HSE06-D3(BJ)": ["stays", "stays", "stays"], "ωB97M-V": ["stays", "stays", "stays"]}}, "log10_of_the_precursor's_uptake_on_Ru(0001)_over_that_on_SiOCH": {"without the inhibitor": {"r²SCAN+rVV10": [23.9, 19.2, 16.1], "rev-vdW-DF2": [22.7, 18.3, 15.5], "optB88-vdW": [19.1, 15.3, 12.9], "spread": [4.8, 3.9, 3.2]}}, "at_250_C": {"the inhibitor": "By r²SCAN+rVV10, on Ru(0001) the inhibitor stays, and on SiOCH it stays. On Ru(0001) the layer may decompose far sooner than calculated, by a scission that wasn't searched. On SiOCH the layer that we call full hides only 12% of the face, not counting any groups of the face's own. On SiOCH no rate is given for the layer's loss by heat. The film's own surface is like Ru(0001), so in this model further doses of the inhibitor would fare on the film as they do there.", "without the inhibitor": "By r²SCAN+rVV10, on Ru(0001) the precursor binds by 2.7 eV and stays, and is assumed to be taken up at every collision, which is an upper limit, as any barrier on its way in is left out. On Ru(0001) its bound state already has a bond far longer than in the gas, and so is partly reacted. On SiOCH the precursor is taken up by reacting (O–H* + RuCp₂ → O–Ru(C₅H₅)* + CpH), at under 10^-10 s⁻¹. On SiOCH that reaction may have an easier way than the one that is given, so the rate may be too low. Its calculated uptake is at least tenfold faster on Ru(0001) by all 3 methods."}}}